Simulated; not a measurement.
{"formula": "Y6Pd2S", "space_group": "P2_1/c", "property": "magnetic ground state among collinear orders", "method": {"name": "r²SCAN", "program": "dft", "known_error": "On metals with no moment on V to Ni or in an f shell in our tests, it told rightly whether a magnet has a net moment or is an antiferromagnet in 4 of 7, gave moments to 7 of 18 that have no magnetic order, and made weak magnets' moments several times too large. Its competing phases and elements may have used any of our builds. Put on one zero, their energies agreed within 0.13 meV per atom in nine of ten, but about one magnetic run in fifty ended in another state."}, "notes": ["The moments are spins alone, and a site's is that within a sphere whose radius is about 0.4 of its atom's shortest bond.", "A label such as Y1 counts that element's sites, in the structure's order.", "The polarisation is averaged over about 0.1 eV."], "caution": "Some of these results are doubtful; see the notes after them.", "values": {"magnetic_order": "ferromagnetic", "kind_of_order_is_decided_in_this_method": false, "net_moment_μB_per_formula_unit": 1.53, "magnetisation_T": 0.074, "site_moments_μB": {"Y1": 0.06, "Y2": 0.08, "Y3": 0.06, "Pd": 0.03}, "spin_polarisation_at_fermi_level_percent": 7, "list_of_orders": [{"order": "parallel spins", "energy_meV_per_magnetic_atom": 0}, {"order": "no moments", "energy_meV_per_magnetic_atom": 11.7}]}, "structure": {"cell": {"a": 6.552, "b": 7.236, "c": 11.783, "beta": 121.25}, "sites": [["Y", "4e", 0.1049, 0.0418, 0.2544], ["Y", "4e", 0.2423, 0.6702, 0.0686], ["Y", "4e", 0.4047, 0.1869, 0.0689], ["Pd", "4e", 0.3187, 0.1128, 0.7618], ["S", "2a", 0, 0, 0]], "relaxed_in": "r²SCAN", "starting_structure": "a calculated one from the Alexandria database"}, "ground_state": {"method": "r²SCAN", "program": "dft", "energy_above_hull_meV_per_atom": 27}, "notes_on_the_results": {"notes": ["By their coarse meshes of k-points, the list's energies can be several meV off.", "The magnetic order is undecided, since a rougher run with opposed spins, which are slight within the atomic spheres, ended near or below parallel spins and wasn't followed up. The values are for the lowest of the other states. The pairs that S bridges at over 140° are Y–S–Y at 5.40 to 5.49 Å (180°). DFT often gives a metal weak moments that the real one lacks, so this one's may not be real.", "No state is clearly lower than this one, of those found from 11 collinear starts. The list's distances and energies, per Y, are from rougher runs with fewer k-points, on the structure relaxed from parallel spins. With the two compared states relaxed and with the full k-points, the best other state lies 10.2 meV per Y higher. Most of the moment lies outside the spheres of the atoms that count as magnetic, so these energies aren't couplings between those atoms' spins. One rougher run, whose opposed spins are slight within the atomic spheres, ended 1.6 meV per Y above parallel spins, and isn't counted among the other states. So parallel spins may lead by less or not at all."]}}